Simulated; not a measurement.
{"formula": "Y2O3", "space_group": "Ia-3", "property": "refractive index and optical absorption", "method": {"name": "r²SCAN by independent particles, moved to HSE06's gap, without excitons, local fields, phonons or spin–orbit coupling", "program": "our DFT code", "known_error": "In our tests on 54 crystals with direct gaps over 1.2 eV, it missed the refractive index measured below the gap by 3% on average, while Abbe numbers were about a quarter too high, and absorption near the edge was often only half the measured."}, "notes": ["The remaining notes are on the crystal's structure and ground state.", "The gap in r²SCAN is typically 20 to 30% too narrow, by our tests."], "caution": "The crystal's structure or ground state is in some doubt; see the notes after the results.", "structure": {"cell": {"a": 10.61}, "sites": [["Y", "8a", 0, 0, 0], ["Y", "24d", 0.2825, 0, 0.25], ["O", "48e", 0.0983, 0.1408, 0.6299]], "relaxed_in": "r²SCAN", "starting_structure": "a measured one from the Crystallography Open Database"}, "values": {"refractive_index_at_long_wavelengths": 1.89, "electronic_permittivity": 3.56, "refractive_index_at_589_nm": 1.92, "abbe_number": 44, "onset_of_direct_absorption_at_1_per_μm_eV": 5.7, "onset_above_band_gap_eV": 0.05, "onset_of_direct_absorption_at_10_per_μm_eV": 6.44, "direct_absorption_at_589_nm_per_μm": 0, "efficiency_of_an_ideal_solar_cell_0.5_μm_thick_by_direct_absorption_percent": 0.0}, "measured": ["The measured optical gap is 5.61 eV, at an unstated temperature, from a Tauc plot, on a polycrystal, taken here to be of the form with space group Ia-3 (Yang et al., Journal of Advanced Ceramics, 2022).", "Another published value of the optical gap is 5.9 eV, at an unstated temperature, by optical absorption, on a polycrystalline film, taken here to be of the form with space group Ia-3 (Liang et al., arXiv:2003.10096, 2020).", "The measured refractive index is about 1.89, for light of 1,060 nm, at room temperature, on a polycrystal (quoted by Kaminskii et al., Laser Physics Letters, 2008).", "A measured optical gap includes the effect of vibrations, which usually narrow it, by as much as 1 eV in the widest gaps. The exciton's binding lowers it too, and only some calculations include that. It can lie above a calculated one where the gap is indirect or forbidden, or where it is read from a Tauc plot, which depends on the kind of transition that is assumed.", "An index that is measured with visible or near-infrared light lies above its long-wavelength limit, and the more so the nearer the light is to the gap.", "Measured: electronic permittivity 3.7 (from n squared).", "Measured: electronic permittivity 3.72 (square of refractive index).", "Measured: refractive index 1.92 (at 589 nm).", "Measured: refractive index 1.9 (infrared material)."], "ground_state": {"method": "r²SCAN", "program": "our DFT code", "energy_above_hull_meV_per_atom": 0, "magnetic_order": "none"}, "notes_on_the_results": {"notes": ["Every transition is moved up by 0.98 eV, which makes the least direct gap 5.68 eV, as in HSE06. The band gap in HSE06 is 5.65 eV, and without phonons nothing is absorbed between the two.", "The transition across r²SCAN's least direct gap, at Γ, is allowed: its Kane energy 2|p|²/m is 2.9 eV, as a mean over polarisations. That is summed over the 3 transitions within about 0.03 eV of the lowest.", "Up to 13 eV, the mean ε₂, smoothed, has peaks of 4.8 at 8.3 eV and 5.5 at 11.1 eV.", "The onsets share the error of HSE06's gap. In our tests on crystals other than halides to which it gave 4 to 6 eV, HSE06 missed 14 measured band gaps by 0.4 eV on average, nearly always too narrow, and 28 edges of absorption by as much, either way.", "The remaining notes are on the crystal's structure and ground state.", "Only estimates put some other structures of this formula higher, so one may still be lower. They rest partly on a stored DFT result in ABINIT's r²SCAN, shifted by a fit to the scale of our DFT code's r²SCAN, and partly on structures that a learned potential relaxed, and DFT didn't."]}, "run_times": {"this_property": ["Our DFT code, HSE06 single point with band energies (40 atoms, 2×2×2 k-mesh, bands at 1 k-point): 2.1 min on 16 vCPUs (Intel Xeon).", "Our DFT code, r²SCAN single point with independent-particle optics (40 atoms, 3×3×3 k-mesh, 205 empty bands): 2.2 min on 16 vCPUs (Intel Xeon).", "Our DFT code, r²SCAN single point with independent-particle optics (40 atoms, 3×3×3 k-mesh, 1 k-point for the optics, 158 empty bands): 77 s on 4 vCPUs (Intel Xeon).", "Together these used 76 vCPU-minutes."]}}